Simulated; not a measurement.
{"formula": "La3Co4Ge4", "space_group": "I-43m", "property": "relaxed structure and formation energy", "method": {"name": "r²SCAN", "program": "dft", "known_error": "On magnetic metals in our tests, it missed measured formation enthalpies by 0.08 eV per atom and volumes by 2% on average. Its competing phases and elements may have used any of our builds. Put on one zero, their energies agreed within 0.13 meV per atom in nine of ten, but about one magnetic run in fifty ended in another state."}, "notes": ["A learned potential took the relaxation's first steps, and DFT finished it. No distortion of lower symmetry was looked for, except any that an order of spins or orbitals brings, so the crystal may be unstable against one.", "The hull is built from a list of measured and predicted phases of these elements, in the same method. Most of those were relaxed by a learned potential and then loosely by DFT, which in a few left the potential's cell as it was.", "In our tests the cohesive energies of 22 transition metals missed by 0.4 eV per atom on average, and a compound carries its elements' errors in proportion.", "The states at the Fermi level are averaged over about 0.1 eV.", "The formation energy is relative to double hcp La, ferromagnetic fcc Co (lower in r²SCAN than its usual form) and diamond Ge.", "r²SCAN puts the magnetic metals Cr, Fe and Co too low in energy beside many of their compounds, so one that has been made can seem unstable, most of all where that element is among its competing phases. In our tests, the formation energies of CoSb, Co₂P, Zr₂Co, HfCo₂, FeGe, FeSi and Cr₃Si lay about 0.1 to 0.2 eV per atom above measured ones, but those of Pt's alloys with Cr or Fe (CrPt₃, FePt, FePt₃ and Fe₃Pt) lay about as far below.", "r²SCAN can give a metal moments that are too large, or that the real one lacks, and can choose the wrong order."], "caution": "Some of these results are doubtful; see the notes after them.", "structure": {"cell": {"a": 7.443}, "sites": [["La", "6b", 0, 0.5, 0.5], ["Co", "8c", 0.1285, 0.1285, 0.1285], ["Ge", "8c", 0.3113, 0.3113, 0.3113]], "relaxed_in": "r²SCAN", "before_relaxation": {"source": "a calculated one from the Alexandria database", "space_group": "I-43m", "cell": {"a": 7.429}, "sites": [["La", "6b", 0, 0.5, 0.5], ["Co", "8c", 0.1249, 0.1249, 0.1249], ["Ge", "8c", 0.3077, 0.3077, 0.3077]]}}, "values": {"formation_energy_eV_per_atom": -0.549, "energy_above_hull_meV_per_atom": 40, "cohesive_energy_eV_per_atom": 4.75, "band_gap_eV": 0.0, "states_at_fermi_level_per_eV_per_atom": 0.43, "unenhanced_sommerfeld_coefficient_mJ_per_K2_per_mol_of_atoms": 1.01, "density_g_per_cm3": 7.6, "volume_Å3_per_atom": 18.74, "magnetic_order": "antiferromagnetic", "kind_of_order_is_decided_in_this_method": true, "net_moment_μB_per_formula_unit": 0.0, "dimensions_of_bonding": 3, "is_polar": false, "nearest_neighbours_Å": {"Co–Ge": 2.36, "La–Ge": 3.05}, "neighbours": {"La": "8 Ge (4 at 3.05 and 4 at 3.57 Å), 4 Co at 3.08 Å and 4 La at 3.72 Å", "Co": "4 Ge (1 at 2.36 and 3 at 2.44 Å), 3 Co at 2.71 Å and 3 La at 3.08 Å", "Ge": "4 Co (1 at 2.36 and 3 at 2.44 Å) and 6 La (3 at 3.05 and 3 at 3.57 Å)"}, "shortest_distances_of_other_pairs_Å": {"Ge–Ge": 3.94}, "lowest_mixture_of_other_formulas": [{"formula": "LaCo2Ge2", "space_group": "I4/mmm", "share_of_atoms": 0.636, "formation_energy_eV_per_atom": -0.537, "structure_is_from": "the Materials Project"}, {"formula": "La4Ge3", "space_group": "I-43d", "share_of_atoms": 0.255, "formation_energy_eV_per_atom": -0.974, "structure_is_by_analogy": true}, {"formula": "Co", "share_of_atoms": 0.109}], "energy_above_that_mixture_meV_per_atom": 40}, "notes_on_the_results": {"notes": ["Learned potentials relaxed some other structures of this formula and put them higher, and DFT didn't calculate them, so one may still be lower. The nearest is in space group Immm, and is estimated to lie about 35 meV per atom higher.", "The relaxed crystal is itself among the listed phases, one from Alexandria."]}, "run_times": {"relaxation_and_ground_state": ["The learned potential PET-OMat, first guess at the structure, which DFT may not use (11 atoms): 12 s on 4 vCPUs (AMD EPYC).", "r²SCAN single point, 9 runs: from 11 s (11 atoms, 6×6×6 k-mesh, light settings) to 48 s (11 atoms, 8×8×8 k-mesh, spin-polarised) on 4 vCPUs (AMD EPYC), summing to 4.4 min.", "r²SCAN single point, 4 runs (22 atoms, spin-polarised): from 15 s to 33 s (both of those: 108 k-points, light settings) on 16 vCPUs (AMD EPYC), summing to 90 s.", "r²SCAN relaxation, 3 runs (spin-polarised, 5 steps): from 14 s (11 atoms, 6×6×6 k-mesh) to 23 s (22 atoms, 5×5×5 k-mesh) on 16 vCPUs (AMD EPYC), summing to 56 s.", "r²SCAN single point with band energies (22 atoms, 256 k-points, bands at 36 k-points, spin-polarised): 24 s on 16 vCPUs (AMD EPYC).", "Together these used 64 vCPU-minutes."]}}